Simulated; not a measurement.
{"formula": "V3Ru3Pt2", "space_group": "Pmmm", "property": "relaxed structure and formation energy", "method": {"name": "r²SCAN", "program": "dft", "known_error": "On magnetic metals in our tests, it missed measured formation enthalpies by 0.08 eV per atom and volumes by 2% on average. Its competing phases and elements may have used any of our builds. Put on one zero, their energies agreed within 0.13 meV per atom in nine of ten, but about one magnetic run in fifty ended in another state."}, "notes": ["A learned potential took the relaxation's first steps, and DFT finished it. No distortion of lower symmetry was looked for, except any that an order of spins or orbitals brings, so the crystal may be unstable against one.", "The values with spin–orbit coupling rest on a further run, with no atom moved and the spins started along c. All the others leave it out.", "The hull is built from a list of measured and predicted phases of these elements, in the same method. Most of those were relaxed by a learned potential and then loosely by DFT, which in a few left the potential's cell as it was.", "In our tests the cohesive energies of 22 transition metals missed by 0.4 eV per atom on average, and a compound carries its elements' errors in proportion.", "The states at the Fermi level are averaged over about 0.1 eV.", "A label such as V1 counts that element's sites, in the structure's order.", "The formation energy is relative to bcc V, hcp Ru and fcc Pt.", "Our list of phases has no other structure of this formula, so none was compared.", "r²SCAN can give a metal moments that are too large, or that the real one lacks, and can choose the wrong order."], "structure": {"cell": {"a": 3.716, "b": 3.846, "c": 7.756}, "sites": [["V", "1a", 0, 0, 0], ["V", "2r", 0, 0.5, 0.2661], ["Ru", "1c", 0, 0, 0.5], ["Ru", "1f", 0.5, 0.5, 0], ["Ru", "1h", 0.5, 0.5, 0.5], ["Pt", "2s", 0.5, 0, 0.2488]], "relaxed_in": "r²SCAN", "before_relaxation": {"source": "a calculated one from the Alexandria database", "space_group": "Pmmm", "cell": {"a": 3.752, "b": 3.858, "c": 7.784}, "sites": [["V", "1a", 0, 0, 0], ["V", "2r", 0, 0.5, 0.2617], ["Ru", "1c", 0, 0, 0.5], ["Ru", "1f", 0.5, 0.5, 0], ["Ru", "1h", 0.5, 0.5, 0.5], ["Pt", "2s", 0.5, 0, 0.2488]]}}, "values": {"formation_energy_eV_per_atom": -0.39, "energy_above_hull_meV_per_atom": 46, "cohesive_energy_eV_per_atom": 5.92, "band_gap_eV": 0.0, "states_at_fermi_level_per_eV_per_atom": 0.6, "unenhanced_sommerfeld_coefficient_mJ_per_K2_per_mol_of_atoms": 1.41, "density_g_per_cm3": 12.68, "volume_Å3_per_atom": 13.86, "magnetic_order": "ferromagnetic", "kind_of_order_is_decided_in_this_method": true, "net_moment_μB_per_formula_unit": 1.49, "formation_energy_with_spin_orbit_eV_per_atom": -0.391, "band_gap_with_spin_orbit_eV": 0.0, "states_at_fermi_level_with_spin_orbit_per_eV_per_atom": 0.61, "dimensions_of_bonding": 3, "is_polar": false, "nearest_neighbours_Å": {"V–Ru": 2.6, "V–Pt": 2.68}, "neighbours": {"V1": "4 Ru at 2.67 Å, 4 Pt at 2.68 Å and 4 V at 2.82 Å [cuboctahedron]", "V2": "6 Ru (2 at 2.60, 2 at 2.64 and 2 at 2.78 Å), 4 Pt at 2.68 Å and 2 V at 2.82 Å [cuboctahedron]", "Ru1": "4 V at 2.64 Å, 4 Ru at 2.67 Å and 4 Pt at 2.69 Å [cuboctahedron]", "Ru2": "8 V (4 at 2.67 and 4 at 2.78 Å) and 4 Pt at 2.72 Å [cuboctahedron]", "Ru3": "4 V at 2.60 Å, 4 Ru at 2.67 Å and 4 Pt at 2.74 Å [cuboctahedron]", "Pt": "6 V at 2.68 Å and 6 Ru (2 at 2.69, 2 at 2.72 and 2 at 2.74 Å) [cuboctahedron]"}, "shortest_distances_of_other_pairs_Å": {"Pt–Pt": 3.72}, "lowest_mixture_of_other_formulas": [{"formula": "VPt", "space_group": "Pmma", "share_of_atoms": 0.5, "formation_energy_eV_per_atom": -0.678, "structure_is_from": "the Materials Project"}, {"formula": "V3Ru5", "space_group": "Pbam", "share_of_atoms": 0.333, "formation_energy_eV_per_atom": -0.29, "structure_is_by_analogy": true}, {"formula": "Ru", "share_of_atoms": 0.167}], "energy_above_that_mixture_meV_per_atom": 46}, "run_times": {"relaxation_and_ground_state": ["The learned potential PET-OMat, first guess at the structure, which DFT may not use (8 atoms): 10 s on 4 vCPUs (Intel Xeon).", "r²SCAN single point, 8 runs (8 atoms): from 11 s (72 k-points, spin-polarised) to 29 s (432 k-points, spin-polarised, light settings) on 4 vCPUs (AMD EPYC), summing to 2.8 min.", "r²SCAN single point, 17 runs (spin-polarised): from 14 s (16 atoms, 216 k-points, light settings) to 41 s (16 atoms, 400 k-points) on 16 vCPUs (AMD EPYC), summing to 6.3 min.", "r²SCAN relaxation, 7 runs (spin-polarised): from 16 s (8 atoms, 360 k-points, 5 steps) to 57 s (16 atoms, 400 k-points, 4 steps) on 16 vCPUs (AMD EPYC), summing to 3.7 min.", "r²SCAN single point (8 atoms, 432 k-points, spin-polarised, light settings): 74 s on 4 vCPUs (AMD EPYC).", "r²SCAN single point, 2 runs (16 atoms, 216 k-points, spin-polarised, light settings): 34 to 39 s each on 16 vCPUs (AMD EPYC).", "r²SCAN single point with band energies (8 atoms, 800 k-points, bands at 304 k-points, spin-polarised): 21 s on 16 vCPUs (AMD EPYC).", "r²SCAN single point with density of states (8 atoms, 160 k-points, 1,280-point k-mesh for the density of states, spin-polarised): 14 s on 16 vCPUs (AMD EPYC).", "r²SCAN+SOC single point with density of states (8 atoms, 160 k-points, 1,280-point k-mesh for the density of states): 34 s on 16 vCPUs (AMD EPYC).", "Together these used 3.6 vCPU-hours."]}}